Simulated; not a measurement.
{"formula": "Na2SrGeS4", "space_group": "R3c", "property": "relaxed structure and ground state", "method": {"name": "PBE", "program": "dft", "in_general": "The crystal is relaxed with density functional theory in a plane-wave PAW code, using PBE, a GGA functional, with spin. DFT starts from a learned potential's guess (PET-MAD or PET-OMat) where that lies near the starting structure, and from the starting structure too where the guess goes far. A few collinear magnetic orders are tried wherever a moment survives, and the relaxation keeps the starting symmetry unless such an order lowers it. All this is at 0 K, for perfectly ordered crystals, without zero-point energy, spin–orbit coupling, a Hubbard U or long-range dispersion forces."}, "values": {"volume_Å3_per_atom": 24.09, "density_g_per_cm3": 2.88, "formation_energy_eV_per_atom": -1.192, "band_gap_eV": 2.55, "least_direct_gap_eV": 2.55, "magnetic_order": "none"}, "structure": {"cell": {"a": 23.902, "c": 7.011}, "sites": [["Na", "18b", 0.007, 0.4648, 0], ["Na", "18b", 0.0684, 0.3579, 0.8058], ["Sr", "18b", 0.1448, 0.0109, 0.2687], ["Ge", "18b", -0.0002, 0.1906, 0.7722], ["S", "18b", 0.0016, 0.2526, 0.5266], ["S", "18b", 0.0086, 0.1064, 0.6746], ["S", "18b", 0.0733, 0.2533, 0.9879], ["S", "18b", 0.1864, 0.427, 0.6056]], "relaxed_in": "PBE", "starting_structure": "a measured one from the Crystallography Open Database", "before_relaxation": {"space_group": "R3c", "cell": {"a": 23.543, "c": 6.946}, "sites": [["Na", "18b", 0.0043, 0.465, 0], ["Na", "18b", 0.0636, 0.3544, 0.8247], ["Sr", "18b", 0.1475, 0.0087, 0.2852], ["Ge", "18b", 0.0008, 0.1892, 0.7867], ["S", "18b", 0.0023, 0.2504, 0.5418], ["S", "18b", 0.0067, 0.1022, 0.6912], ["S", "18b", 0.0779, 0.2486, 0.9951], ["S", "18b", 0.1849, 0.4273, 0.6203]]}}, "measured": ["Measured at an unlisted temperature: a = 23.543 Å and c = 6.946 Å (Wu et al., Chemical Science, 2019; COD 1550650). The relaxed volume is 4.0% larger. In the measured cell, the relaxed fractional coordinates put every atom within 0.20 Å of its measured place. One Na atom's 2 nearest Na in the measured crystal lie at a mean of 3.26 Å, and in the relaxed one the same atoms lie at a mean of 3.41 Å. Either the calculation or the measurement may be at fault, since published coordinates are often much less sure than the cell."], "notes_on_the_results": {"notes": ["Relaxed Na₂SrGeS₄: space group R3c, 48 atoms in the primitive cell, 24.09 Å³ per atom, 2.88 g/cm³", "Neighbours: Na1 has 6 S at 2.84 to 3.06 Å [NaS₆ octahedron, angles 77 to 99°]. Na2 has 6 S at 2.83 to 3.36 Å. Sr has 7 S at 3.01 to 3.25 Å. Ge has 4 S (2 at 2.23, 1 at 2.24 and 1 at 2.26 Å) [GeS₄ tetrahedron, angles 103 to 115°]. S1 has 1 Ge at 2.26 Å, 5 Na (4 at 2.90 to 2.99 and 1 at 3.36 Å) and 1 Sr at 3.25 Å. S2 has 1 Ge at 2.23 Å and 3 Sr (1 at 3.01, 1 at 3.05 and 1 at 3.08 Å). S3 has 1 Ge at 2.23 Å, 4 Na (1 at 2.86, 2 at 2.88 and 1 at 3.13 Å) and 1 Sr at 3.21 Å. S4 has 1 Ge at 2.24 Å, 3 Na (1 at 2.83, 1 at 2.84 and 1 at 3.06 Å) and 2 Sr at 3.13 and 3.14 Å. The shortest Na–Na distance is 3.41 Å, Na–Ge 3.46 Å, Sr–Ge 3.70 Å and Na–Sr 3.70 Å.", "DFT ends in this structure both from the starting structure and from a learned potential's guess.", "Formation energy: −1.192 eV per atom, from bcc Na (space group Im-3m), fcc Sr (space group Fm-3m), Ge (space group Fd-3m) and orthorhombic S₈ (space group Fddd).", "Magnetism: no moments survive from a start with parallel spins.", "Band gap (PBE): 2.55 eV, direct, at Γ."]}, "run_times": {"this_calculation": ["The learned potential PET-MAD, first guess at the structure, which DFT may not use (48 atoms): 16 s on 4 vCPUs (Intel Xeon).", "PBE single point, 2 runs (48 atoms, 8 k-points, spin-polarised): 1.9 min each on 4 vCPUs (Intel Xeon).", "PBE single point (48 atoms, 54 k-points): 27 s on 16 vCPUs (AMD EPYC).", "PBE relaxation, 2 runs (48 atoms): 23 s (7 k-points, 5 steps) and 50 s (8 k-points, 6 steps) on 16 vCPUs (Intel Xeon).", "PBE single point with band energies (48 atoms, 8 k-points, bands at 26 k-points): 66 s on 16 vCPUs (AMD EPYC).", "PBE single point with band energies (48 atoms, 8 k-points, bands at 3 k-points): 50 s on 4 vCPUs (Intel Xeon).", "Together these used 64 vCPU-minutes."]}}